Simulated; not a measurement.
{"formula": "Ag2CoF4", "space_group": "Pbca", "property": "altermagnetism and spin splitting", "method": {"name": "r²SCAN+U (U = 2.3 eV on Co)", "program": "dft", "known_error": "Its classing of a given order agreed with a second analysis for all 137 antiferromagnets in our tests, and r²SCAN overstated the largest splitting by 40% in the one metal that we set against photoemission (Yang et al., arXiv:2405.12575)."}, "notes": ["These values belong to the calculated collinear order, which may well not be the real one, and another order would have others.", "In the calculated order, spins are opposed in all of the Co–Co pairs at 3.88 Å and in none at 5.44 Å. The real crystal's pattern can be another.", "The remaining notes are on the crystal's structure and ground state.", "In our tests on five chlorides and bromides, the gap in r²SCAN with a U was up to 1.5 eV too narrow. We have tested no fluoride, whose gap may be several eV too narrow.", "r²SCAN+U can choose the wrong magnetic order, or give one to a crystal that really has none."], "caution": "Some of these results are doubtful; see the notes after them.", "values": {"is_altermagnet": true, "largest_spin_moment_within_a_sphere_μB": 2.63, "wave_type": "d", "mean_splitting_in_the_top_1_eV_of_filled_states_eV": 0.005, "mean_splitting_in_the_bottom_1_eV_of_empty_states_eV": 0.005, "largest_splitting_in_those_filled_states_eV": 0.044, "is_clearly_below_other_sorts_of_order": false, "best_other_order_less_best_altermagnet_meV_per_magnetic_atom": 0.0}, "structure": {"cell": {"a": 5.519, "b": 12.701, "c": 5.443}, "sites": [["Ag", "8c", 0.0253, 0.1607, 0.4951], ["Co", "4a", 0, 0, 0], ["F", "8c", 0.0122, 0.6598, 0.5378], ["F", "8c", 0.1805, 0.5153, 0.1787]], "relaxed_in": "r²SCAN+U (U = 2.3 eV on Co)", "starting_structure": "a calculated one from the Alexandria database"}, "ground_state": {"method": "r²SCAN+U", "program": "dft", "energy_above_hull_meV_per_atom": 25, "magnetic_order": "antiferromagnetic"}, "notes_on_the_results": {"notes": ["It is an altermagnet, of d-wave type. No translation or inversion takes one spin's atoms to the other's, but a twofold screw rotation does. So the two spins' bands are split, with a sign that changes across two surfaces through Γ. Of the orders that were searched, the best that isn't an altermagnet lies within 0.5 meV per Co of it, which is too close to rank. That compares the best order of each sort on the structure and k-points of the search's rougher runs, and so leaves out what each gains by relaxing. The two oppose about the same shares of the near pairs of spins, so a list of orders by those shares may show them as one. An order that alternates from cell to cell is no altermagnet. For each of the 7 distinct ways to double the cell, the one that is most like this order was also run, with no atom moved from this order's own relaxed structure. The lowest of those, which alternates across the (010) planes, lies within 0.5 meV per Co of it, which is too close to rank. The energy that is given for the best other order counts the lowest of the doubled cells too.", "The splittings leave out spin–orbit coupling, and are between each band and the same band of the other spin at its k-point. A mean splitting is over a mesh of 251 k-points that is skewed to keep off the planes where symmetry allows no splitting. The largest splitting found in the top 1 eV of the filled states is 0.044 eV, between −0.48 and −0.44 eV from the valence top, at a point near k = (0.07, 0.36, 0.27). Bands are paired in order of energy, which understates a splitting where they cross. Here k is in the reciprocal axes of the conventional cell."]}, "run_times": {"this_property": ["r²SCAN+U single point with band energies (28 atoms, 100 k-points, bands at 125 k-points, spin-polarised): 42 s on 16 vCPUs (AMD EPYC).", "r²SCAN+U single point, 8 runs (spin-polarised): from 13 s (28 atoms, 64 k-points) to 4.2 min (56 atoms, 32 k-points) on 16 vCPUs, summing to 13 min.", "Together these used 3.6 vCPU-hours."]}}